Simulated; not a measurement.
{"material": "amorphous Si₄₃C₃₆H₂₁ at 2.448 g/cm³", "nominal_atomic_percent": {"C": 36.0, "H": 21.0, "Si": 43.0}, "how_its_cells_were_made": "Learned potentials (NEPs) cooled 6 melts of about 114 atoms (starting temperature 3400 to 3800 K) at 31 to 130 K/ps, at the stated density. Of several coolings of each, the amorphous one of lowest energy was annealed by the learned potential PET-MAD. The amorphous ones were 6 from the NEP fitted to PBEsol. VASP, in r²SCAN+rVV10 without spin, then relaxed each glass's atoms at 0 K. Springs hindered gas molecules from forming while it was hot. The density is an input. So fast a quench leaves far more dangling bonds than a real film has, and the composition may really crystallise or unmix.", "cell": "Number 3 of 6. One cell's values scatter about the glass's.", "atoms_in_the_cell": {"C": 41, "H": 24, "Si": 49}, "structure": {"method": "A learned potential's quench, last relaxed in r²SCAN+rVV10 by our DFT code.", "cubic_cell_side_angstrom": 10.869, "positions_angstrom": {"C": [[4.02, 8.58, 5.4], [2.74, 5.84, 4.92], [7.31, 6.87, 0.68], [4.42, 6.51, 7.7], [5.3, 10.79, 3.32], [5.4, 4.1, 0.69], [4.15, 6.89, 10.69], [9.34, 8.87, 0.29], [3.0, 2.3, 10.66], [6.76, 2.33, 2.22], [7.68, 1.17, 4.92], [6.65, 5.33, 9.38], [2.82, 0.54, 1.84], [4.91, 0.64, 6.38], [6.67, 9.33, 6.26], [2.38, 0.23, 4.59], [2.86, 9.78, 10.6], [10.56, 0.37, 4.66], [9.86, 8.13, 6.65], [9.92, 6.32, 9.32], [7.41, 8.03, 8.97], [1.0, 8.3, 4.69], [10.52, 5.68, 5.77], [6.8, 3.52, 6.79], [3.86, 3.71, 6.21], [2.23, 9.44, 7.28], [6.55, 8.22, 3.35], [3.25, 8.32, 2.41], [3.54, 2.85, 3.06], [7.58, 2.41, 9.9], [0.82, 7.1, 0.59], [5.16, 2.53, 8.8], [5.69, 6.12, 5.16], [9.27, 7.63, 3.16], [7.77, 6.41, 6.92], [4.52, 9.4, 8.54], [8.22, 10.78, 2.27], [0.42, 9.68, 2.12], [1.3, 3.12, 5.37], [5.77, 9.48, 0.51], [5.61, 0.19, 0.24]], "H": [[9.42, 2.44, 6.64], [9.77, 3.4, 8.61], [0.46, 8.79, 9.06], [8.96, 10.52, 6.7], [5.64, 4.47, 3.41], [2.74, 5.61, 1.81], [5.5, 5.91, 4.1], [1.12, 4.5, 10.29], [10.18, 0.78, 0.46], [2.14, 6.06, 9.05], [7.42, 5.48, 2.96], [7.69, 1.19, 7.53], [10.09, 4.83, 0.82], [8.01, 4.74, 4.67], [9.49, 3.32, 4.73], [10.21, 2.66, 10.78], [0.96, 2.81, 1.81], [0.13, 4.58, 3.39], [9.42, 2.4, 2.87], [9.73, 1.0, 9.0], [1.14, 1.02, 6.91], [1.69, 4.91, 7.36], [8.19, 4.26, 0.88], [0.76, 1.6, 9.21]], "Si": [[8.03, 8.34, 7.12], [5.8, 10.37, 7.67], [7.63, 6.87, 2.53], [5.79, 8.03, 5.1], [6.16, 0.09, 5.06], [8.21, 1.62, 3.2], [2.16, 9.75, 1.49], [6.71, 3.61, 8.69], [3.63, 0.89, 3.39], [10.2, 7.37, 4.83], [9.61, 6.36, 7.34], [0.84, 8.48, 6.58], [1.4, 6.15, 6.21], [1.03, 1.26, 5.41], [10.45, 8.06, 1.75], [7.98, 2.16, 6.44], [10.6, 7.98, 10.07], [0.1, 5.5, 10.7], [2.82, 10.27, 8.8], [3.77, 8.24, 7.27], [4.26, 3.53, 10.1], [5.07, 2.52, 6.92], [8.19, 9.27, 3.47], [8.98, 10.69, 5.22], [7.42, 8.6, 10.79], [2.74, 6.95, 1.15], [6.26, 1.08, 9.5], [4.42, 8.73, 10.28], [3.75, 0.58, 0.27], [3.6, 5.81, 9.25], [6.35, 6.64, 8.16], [3.38, 10.32, 5.88], [9.4, 2.32, 9.59], [2.2, 3.37, 7.02], [10.71, 4.12, 4.79], [2.35, 2.31, 1.59], [0.82, 10.06, 3.95], [7.13, 3.25, 0.66], [5.78, 5.85, 0.15], [9.76, 10.46, 1.22], [2.75, 7.72, 4.24], [5.24, 3.44, 2.45], [8.12, 6.4, 9.87], [7.14, 5.13, 5.79], [4.22, 5.55, 6.08], [2.21, 1.79, 8.98], [6.43, 0.56, 1.87], [2.88, 3.83, 4.56], [5.14, 9.07, 2.42]]}}, "density": {"method": "It's an input.", "g_per_cm3": 2.45}, "pressure": {"method": "The static pressure at that density, in r²SCAN+rVV10 by our DFT code.", "known_error": "It was within 1.5 GPa of VASP's in 19 films. It depends on the quench, and isn't a prediction of a deposited film's stress.", "gpa": -2.9}, "thermal_conductivity": {"method": "Calculated by the harmonic theory of Allen and Feldman, in r²SCAN+rVV10 without spin, by our plane-wave PAW DFT code. That relaxed the cell's atoms again at its volume, to 0.003 eV/Å, and found its force constants by perturbation theory, at 500 eV and the k-point (¼, ¼, ¼). They were interpolated to 4×4×4 wavevectors, with the long-ranged forces of the Born charges. A mode's diffusivity sums its couplings to the others by the heat flux, and we gave that sum's delta function a Gaussian's standard deviation of 1.8 meV, which is four spacings of the lower half of the modes. The modes have Bose–Einstein statistics, and the structure is frozen at every temperature. Anharmonicity, the long free paths of sound waves, any electrons' heat and a film's interfaces are left out.", "known_error": "It failed its check, and can read far too low. For 17 films of silicon nitride, silicon and carbon at room temperature, it gave a median 0.7 of the measured value, and 0.4 to 1.0 for eight in ten. It told them apart no better than one constant does. Hydrogenated silicon came out at a third of the measured value, and a bulk diamond-like carbon at under a tenth. Three carbon films read 0.8 to 1.5 at room temperature, and 0.4 to 0.9 at 100 K.", "cautions": ["Some of these results are doubtful; see the notes after them."], "at_300_k_w_per_m_k": 1.0, "along_x_y_and_z_at_300_k_w_per_m_k": [0.952, 0.974, 1.08], "by_temperature_w_per_m_k": {"100 K": 0.402, "150 K": 0.626, "200 K": 0.791, "250 K": 0.912, "300 K": 1.0, "400 K": 1.12, "500 K": 1.18, "600 K": 1.23}, "notes_on_the_results": {"cautions": ["In this cell, halving or doubling the Gaussian changes the value at 100 K by 19%."]}}, "dielectric_response": {"method": "Perturbation theory in r²SCAN+rVV10 by our DFT code, on a shifted 2×2×2 mesh, with the ions' part from the harmonic modes at Γ. One soft mode can dominate that part in a cell.", "known_error": "These weren't checked against measurements, and defect levels in a quenched cell's gap can inflate them. In 16 cells the electronic constant was a median 7% above that of a method in VASP, and the static one 11%.", "electronic_dielectric_constant": 6.55, "static_dielectric_constant": 10.0, "mean_born_charges_e": {"C": -2.58, "H": -0.56, "Si": 2.43}}, "run_times": ["r²SCAN+rVV10 relaxation, perturbation theory with a field and Allen–Feldman sums in our DFT code (114 atoms): 672 s on 16 vCPUs (AMD EPYC)."]}